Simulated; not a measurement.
{"formula": "ScPSe3S", "space_group": "P-1", "property": "point defect", "of": {"defect": "N on S's site"}, "method": {"name": "r²SCAN+rVV10 supercell at one k-point, searched from several starting structures in PBEsol, corrected for its size, and set against HSE06's band edges", "program": "VASP 6.6.1, with our DFT code for the band edges and the permittivity, and pydefect 0.10.1 for the correction", "known_error": "Twenty-four acceptors' levels were 0.26 eV from measured ones on average, and mostly too deep; formation energies were 0.5 eV off for Schottky and Frenkel pairs, nearly all in halides, and a like calculation of neutral oxygen vacancies was 0.8 eV off."}, "notes": ["Charges from +1 to −1 were calculated, in a supercell of 48 atoms whose images lie 10.5 Å apart. There, at one mean-value k-point, away from Γ, VASP relaxed nine defect structures with PBEsol, and then, with r²SCAN+rVV10, the best at each charge that the defect held. A relaxation stops, often at its first step in the second functional, once it is predicted to gain under 4 meV more in the first or 8 meV in the second, and that gain is counted. One that runs out of steps may have up to 50 meV left. The size correction (after Kumagai and Oba) uses a static permittivity of 5.7 to 13.4 by axis.", "N₂ is taken as no richer than at 1000 K and 1 bar, and all else is at 0 K.", "Only the nearest neighbours are listed, so longer bonds may be left out.", "The remaining notes are on the crystal's structure and ground state.", "The gap in r²SCAN+rVV10 is typically 20 to 30% too narrow, by our tests."], "caution": "Some of these results are doubtful; see the notes after them.", "values": {"host_band_gap_eV": 2.0, "stable_charges": [1, -1], "further_charges_may_be_stable": true, "transition_levels": [{"charges": "+1/-1", "above_valence_band_eV": 0.44, "below_conduction_band_eV": 1.56}], "formation_energy_with_fermi_level_at_valence_band_top_eV": {"+1": 1.79, "-1": 2.67}, "formation_energy_with_fermi_level_in_mid_gap_eV": 1.67, "growth_for_these_energies": {"favours_the_defect": "most", "chemical_potentials_from_elements_at_0_K_eV": {"N": -1.03, "S": -0.37}, "in_equilibrium_with": ["N₂ gas at 1000 K and 1 bar", "solid ScPSe₄ (structure by analogy)", "solid P₂Se₇ (structure by analogy)", "solid P₂Se₃ (structure by analogy)", "solid Sc₂S₃ from the Materials Project"]}}, "structure": {"cell": {"a": 6.499, "b": 6.728, "c": 6.955, "alpha": 84.63, "beta": 89.45, "gamma": 78.54}, "sites": [["Sc", "2i", 0.2114, 0.1869, 0.0653], ["P", "2i", 0.3133, 0.7764, 0.8094], ["Se", "2i", 0.0642, 0.0531, 0.7401], ["Se", "2i", 0.119, 0.5439, 0.787], ["Se", "2i", 0.4127, 0.2636, 0.374], ["S", "2i", 0.4138, 0.7886, 0.0874]], "relaxed_in": "r²SCAN+rVV10", "starting_structure": "a calculated one from the Open Quantum Materials Database"}, "ground_state": {"method": "r²SCAN+rVV10", "program": "our DFT code", "energy_above_hull_meV_per_atom": 5, "magnetic_order": "none"}, "notes_on_the_results": {"notes": ["Aligned by the mean electrostatic potential, HSE06's valence-band top lies 0.27 eV below r²SCAN+rVV10's, and its conduction-band bottom 0.31 eV above r²SCAN+rVV10's, whose gap is 1.42 eV with the supercell's settings. Unless it is said below, a deep level stays put while those edges move, so its depth changes by that edge's shift.", "The level (+1/−1) takes more than one electron at once, but there the charge 0 lies 0.10 eV higher with its hole self-trapped (and its self-interaction taken out), so near that a negative U isn't shown.", "At a charge of −1, it has 1 P at 1.60 Å and 2 Sc at 2.11 Å, where S had 1 P at 2.06 Å and 2 Sc at 2.68 to 2.73 Å, and lies 0.8 Å off the site. At a charge of +1, it has 1 P at 1.71 Å, 1 S at 1.80 Å and 2 Sc at 2.38 Å, where S had 1 P at 2.06 Å and 2 Sc at 2.68 to 2.73 Å, and lies 1.2 Å off the site, and one Se atom has moved 1.2 Å towards the defect's site.", "These energies put the crystal 5 meV per atom above its competing phases of other formulas, which is within the functional's error, so it is taken as level with them, which narrows the chemical potentials' range or fixes them.", "The following capture's numbers are only for information, and aren't settled, since one of its two states is never stable. At a charge of 0 the defect can capture an electron from the conduction-band bottom, which frees 1.66 eV. The atoms then move, by 4.4 amu^½ Å in mass-weighted distance, and give 0.48 eV to phonons, so the emission peaks at 1.18 eV. Of that relaxation, 0.10 eV is the correction for the cell's size, mostly for the ions' polarisation beyond it. The motion and its forces are only those within the cell. By the forces that set off that motion, the phonons' mean energy is 45 meV, and so the Huang–Rhys factor is 11. That makes the band 0.35 eV wide at half its height in the cold, and 0.41 eV at 300 K. The two states' parabolas cross 0.72 eV up, which is the classical barrier to capture without light. Any error in HSE06's gap passes into these energies. This capture is at the level (0/−1), 0.34 eV above the valence-band top and 1.66 eV below the conduction-band bottom. That isn't among the levels above, since the state at a charge of 0 misses being stable by 0.10 eV where it comes nearest. In that state the hole traps itself. 34% of its orbital is on one N, with 15% on one S and 11% on one Se nearby. The N's bond to P, of 1.60 Å, lengthens by 0.03 Å, and its 2 bonds to Sc, of 2.11 Å, lengthen by 0.09 Å.", "With the Fermi level at the valence-band top, the formation energy is 2.33 eV at a charge of 0. By these runs that charge is never stable."]}, "run_times": {"this_property": ["Our DFT code, r²SCAN single point (12 atoms, 36 k-points): 13 s on 4 vCPUs (AMD EPYC).", "Our DFT code, r²SCAN single point (12 atoms, 144 k-points): 13 s on 16 vCPUs (AMD EPYC).", "Our DFT code, r²SCAN single point with band energies (12 atoms, 36 k-points, bands at 101 k-points): 11 s on 16 vCPUs (AMD EPYC).", "Our DFT code, r²SCAN single point with band energies (12 atoms, 36 k-points, bands at 22 k-points): 18 s on 4 vCPUs (AMD EPYC).", "Our DFT code, HSE06 single point with band energies (12 atoms, 60 k-points, bands at 2 k-points): 2.8 min on 32 vCPUs (Intel Xeon).", "Our DFT code, r²SCAN single point with band energies (12 atoms, 72 k-points, bands at 4 k-points): 15 s on 4 vCPUs (AMD EPYC).", "Our DFT code, r²SCAN DFPT Γ-point phonons, permittivity and Born charges with their ground state (12 atoms, 60 k-points, further k-points of its own for the field's response): 69 s on 16 vCPUs (AMD EPYC).", "pydefect, finite-size charge corrections, 11 runs: 2 to 3 s each on 4 vCPUs (AMD EPYC), summing to 24 s.", "Its runs, timed or not, include those on the perfect crystal, and any on an element, but not those behind its hull of competing phases."]}}